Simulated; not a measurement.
{"formula": "Pd5SiSb", "space_group": "P4/mmm", "property": "Bader charges", "method": {"name": "r²SCAN, with Bader's analysis of the density", "program": "our DFT code", "known_error": "In our tests on over 100 crystals, our DFT code's and VASP's mean charges of an element differed by 0.01 e in the median, and by about 0.3 e at most, in perchlorates, where our DFT code's match a calculation with all the electrons."}, "notes": ["Sites are numbered by element in the order of the structure's list, and are given only where an element's atoms differ by 0.05 e or more.", "A Bader charge is not an oxidation state: in a salt it's usually smaller, and in an alloy it also counts how the atoms share the space.", "Our own script averages the atoms' charges, and gives any maximum of the density on a bond between two like atoms of a non-metal or metalloid to those atoms.", "Electrons between the atoms, as in an electride, count as an atom's unless the density has a maximum there.", "The values leave out spin–orbit coupling."], "structure": {"cell": {"a": 3.979, "c": 6.982}, "sites": [["Pd", "1a", 0, 0, 0], ["Pd", "4i", 0, 0.5, 0.2974], ["Si", "1b", 0, 0, 0.5], ["Sb", "1c", 0.5, 0.5, 0]], "relaxed_in": "r²SCAN", "starting_structure": "a calculated one from the Alexandria database"}, "values": {"mean_charges_e": {"Pd": -0.3, "Si": 0.97, "Sb": 0.55}, "charges_of_unlike_sites_e": {"Pd1": -0.26, "Pd2": -0.32}, "mean_basin_volumes_Å3": {"Pd": 16.6, "Si": 10.0, "Sb": 17.7}}, "ground_state": {"method": "r²SCAN", "program": "our DFT code", "energy_above_hull_meV_per_atom": 3, "magnetic_order": "none"}, "run_times": {"this_property": ["Our DFT code, r²SCAN single point with Bader charges (7 atoms, 810 k-points): 23 s on 4 vCPUs (AMD EPYC)."]}}